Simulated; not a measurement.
{"formula": "SrAu2(SO4)4", "space_group": "C2/c", "property": "electric field gradients and quadrupole couplings", "method": {"name": "r²SCAN", "program": "dft", "known_error": "These runs use's own PAW data, which differ from the ground state's."}, "notes": ["The gradients are for atoms at rest. Vzz is the tensor's principal value of largest size. A coupling is the size of eQVzz/h, for the isotope's tabulated quadrupole moment Q (Stone, IAEA, INDC(NDS)-0833, 2021). A site's number counts its element's sites in the structure's order.", "Spin–orbit coupling is left out, which can move the gradients at and beside Au. In our tests it moved some heavy elements' by next to nothing, and Bi's in Bi₂Se₃ by over half.", "The remaining notes are on the crystal's structure and ground state.", "In our tests on compounds of Rh, Ir, Pd, Pt or Au with oxygen or a halogen, the gap in r²SCAN was typically 30 to 50% narrower than HSE06's, which may itself be too wide."], "caution": "Some of these results are doubtful; see the notes after them.", "values": {"sites": {"Sr": {"Vzz_1e21_V_per_m2": 2.86, "asymmetry": 0.0, "isotope": "87Sr", "quadrupole_coupling_size_MHz": 21.1, "highest_NQR_line_MHz": 3.51}, "Au1": {"Vzz_1e21_V_per_m2": 6.49, "asymmetry": 0.48, "Vzz_axis": "at 83° to its shortest bond (to O)", "isotope": "197Au", "quadrupole_coupling_size_MHz": 85.9, "highest_NQR_line_MHz": 44.6}, "Au2": {"Vzz_1e21_V_per_m2": 8.18, "asymmetry": 0.4, "Vzz_axis": "at 86° to its shortest bond (to O)", "isotope": "197Au", "quadrupole_coupling_size_MHz": 108, "highest_NQR_line_MHz": 55.5}, "S1": {"Vzz_1e21_V_per_m2": -4.61, "asymmetry": 0.79, "isotope": "33S", "quadrupole_coupling_size_MHz": 7.73, "highest_NQR_line_MHz": 4.25}, "S2": {"Vzz_1e21_V_per_m2": -4.67, "asymmetry": 0.76, "isotope": "33S", "quadrupole_coupling_size_MHz": 7.83, "highest_NQR_line_MHz": 4.27}, "O1": {"Vzz_1e21_V_per_m2": 15.2, "asymmetry": 0.83, "isotope": "17O", "quadrupole_coupling_size_MHz": 9.4, "highest_NQR_line_MHz": 2.56}, "O2": {"Vzz_1e21_V_per_m2": 15.2, "asymmetry": 0.85, "isotope": "17O", "quadrupole_coupling_size_MHz": 9.41, "highest_NQR_line_MHz": 2.55}, "O3": {"Vzz_1e21_V_per_m2": 12.3, "asymmetry": 0.11, "isotope": "17O", "quadrupole_coupling_size_MHz": 7.64, "highest_NQR_line_MHz": 2.29}, "O4": {"Vzz_1e21_V_per_m2": 14.8, "asymmetry": 0.97, "isotope": "17O", "quadrupole_coupling_size_MHz": 9.13, "highest_NQR_line_MHz": 2.43}, "O5": {"Vzz_1e21_V_per_m2": 12.2, "asymmetry": 0.07, "isotope": "17O", "quadrupole_coupling_size_MHz": 7.58, "highest_NQR_line_MHz": 2.27}, "O6": {"Vzz_1e21_V_per_m2": 12.3, "asymmetry": 0.1, "isotope": "17O", "quadrupole_coupling_size_MHz": 7.62, "highest_NQR_line_MHz": 2.28}, "O7": {"Vzz_1e21_V_per_m2": 14.9, "asymmetry": 0.89, "isotope": "17O", "quadrupole_coupling_size_MHz": 9.23, "highest_NQR_line_MHz": 2.48}, "O8": {"Vzz_1e21_V_per_m2": 12.3, "asymmetry": 0.07, "isotope": "17O", "quadrupole_coupling_size_MHz": 7.64, "highest_NQR_line_MHz": 2.29}}}, "structure": {"cell": {"a": 9.8, "b": 15.754, "c": 10.566, "beta": 115.29}, "sites": [["Sr", "4e", 0, 0.371, 0.25], ["Au", "4a", 0, 0, 0], ["Au", "4c", 0.25, 0.25, 0], ["S", "8f", 0.0672, 0.1948, 0.5337], ["S", "8f", 0.2056, 0.4436, 1.005], ["O", "8f", 0.0068, 0.1186, 0.4348], ["O", "8f", 0.0365, 0.2116, 0.8944], ["O", "8f", 0.0584, 0.2643, 0.4418], ["O", "8f", 0.1267, 0.0386, 0.9037], ["O", "8f", 0.1404, 0.428, 0.1013], ["O", "8f", 0.1439, 0.4886, 0.4053], ["O", "8f", 0.1928, 0.3653, 0.9143], ["O", "8f", 0.2119, 0.1768, 0.6465]], "relaxed_in": "r²SCAN", "starting_structure": "a calculated one from the Materials Project"}, "ground_state": {"method": "r²SCAN", "program": "dft", "energy_above_hull_meV_per_atom": 0, "magnetic_order": "none"}, "notes_on_the_results": {"notes": ["By Löwdin's projections in the DFT code, Au1's d orbitals hold 9.00 electrons, and dxy + dx²−y² − (dxz + dyz)/2 − dz² is −0.71, with z along the axis of Vzz; Au2's d orbitals hold 8.99 electrons, and dxy + dx²−y² − (dxz + dyz)/2 − dz² is −0.71, with z along the axis of Vzz. These counts move charge from anions to cations, so they compare only between sites with like neighbours, and to about 0.03 electron. A positive imbalance makes Vzz more positive, but uneven p orbitals, which aren't counted, often outweigh it.", "The gradient at Au1 and Au2 is less sure than the known error says. Those of linear gold(I) were 11 to 38% too small, and those of square-planar gold(III) up to 1.9 mm/s off, most of all where the measured one is near zero.", "Where the asymmetry is near 1, Vzz's sign and axis say little."]}, "run_times": {"this_property": ["r²SCAN single point with electric field gradients (46 atoms, 63 k-points): 60 s on 4 vCPUs (Intel Xeon).", "r²SCAN single point (46 atoms, 63 k-points): 33 s on 16 vCPUs (AMD EPYC).", "Together these used 13 vCPU-minutes."]}}